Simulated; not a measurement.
{"formula": "MgAl2O4", "space_group": "Fd-3m", "property": "a dopant's or impurity's charge states, levels and formation energy", "of": {"defect": "interstitial P"}, "series": ["Guests between the atoms in MgAl2O4 (Fd-3m)", "P between the atoms in different crystals"], "results": {"r²SCAN": {"method": {"name": "r²SCAN supercell at one k-point, searched from several starting structures in PBEsol, with more supplied afterwards, corrected for its size, and set against HSE06's band edges, with the energies of the states that are stable or nearly so from a larger supercell of 182 atoms", "program": "VASP 6.6.1 for the supercells and the alignment of the band edges, and our DFT code for the host's permittivities, gap in HSE06 and competing phases, with our own scripts for the search, the relaxations and the size correction", "known_error": "As it's run here, against 10 measured levels of interstitials (all in Si or Ge), this method was 0.08 eV off on average, or 7% of the gap (18% at worst), where guessing mid-gap is 27% off. Any that it didn't find in the gap (2) count as at its edge. That passed our mark. The tests of the method as it's run here weren't blind: the calculation, and our rules for which values count, were refined after results on those cases had been seen, though nothing was fitted to them. Formation energies were checked only for 8 interstitial 3d metals in Si, and were 0.43 eV (16%) from measured ones on average, and mostly too low.", "formation_energies": "They are VASP's, all lowered by 0.12 eV, which is our DFT code's difference from it on single points at a charge of +3, each with its own elements. That is because VASP's PAW files here are lighter. At a charge of 0 the shifted energy still lies about 0.11 eV below our DFT code's."}, "values": {"host_band_gap_in_HSE06_eV": 7.18, "stable_charges": null, "transition_levels": [{"charges": "+5/+3", "above_valence_band_eV": 2.67, "below_conduction_band_eV": 4.52}, {"charges": "+3/+1", "above_valence_band_eV": null, "below_conduction_band_eV": null}, {"charges": "+1/0", "above_valence_band_eV": null, "below_conduction_band_eV": null}, {"charges": "0/-1", "above_valence_band_eV": 5.21, "below_conduction_band_eV": 1.97}, {"charges": "-1/-3", "above_valence_band_eV": 5.67, "below_conduction_band_eV": 1.51}], "formation_energy_with_fermi_level_at_valence_band_top_eV": {"+5": -9.3, "+4": -5.82, "+3": -3.97, "+2": 0.33, "+1": null, "0": 8.01, "-1": 13.22, "-2": 19.79, "-3": 24.55}, "formation_energy_with_fermi_level_in_mid_gap_eV": 6.8, "growth_for_these_energies": {"favours_the_defect": "most", "chemical_potentials_from_elements_at_0_K_eV": {"P": 0.0}, "in_equilibrium_with": ["elemental P"]}, "unpaired_electrons": {"+5": 0, "+3": 0, "+1": 0, "0": 1, "-1": 0, "-3": 0}}, "bader_charges": {"method": "Bader's partition of r²SCAN's density in our DFT code, on VASP's structures and spins, in units of e. They are usually much smaller than formal charges.", "by_the_cell's_charge": {"+5": {"guest": 3.87, "nearest_neighbours": [{"element": "O", "count": 4, "mean_charge": -1.65, "in_the_perfect_crystal": -1.73}]}, "+3": {"guest": 2.28, "nearest_neighbours": [{"element": "O", "count": 3, "mean_charge": -1.66, "in_the_perfect_crystal": -1.73}]}, "0": {"guest": -0.05, "nearest_neighbours": [{"element": "O", "count": 1, "mean_charge": -1.7, "in_the_perfect_crystal": -1.73}]}, "−1": {"guest": -0.75, "nearest_neighbours": [{"element": "O", "count": 1, "mean_charge": -1.72, "in_the_perfect_crystal": -1.73}]}, "−3": {"guest": -2.32, "nearest_neighbours": [{"element": "Mg", "count": 2, "mean_charge": 1.73, "in_the_perfect_crystal": 1.75}, {"element": "Al", "count": 3, "mean_charge": 2.53, "in_the_perfect_crystal": 2.59}]}}}, "second_code": {"method": "Our DFT code repeated the stable states in r²SCAN as single points on VASP's structures and spins, with its own PAW files and its own energies of the elements. It then searched each for a lower electronic state, with the spin free and the atoms held. The structures, the band edges, any change in a larger supercell and any hydrogen-like estimate are taken from the first calculation, so those aren't checked.", "levels_above_valence_band": {"(+5/+3)": {"VASP_eV": 2.67, "dft_eV": 2.71, "difference_as_percent_of_the_gap": 0.6}, "(0/−1)": {"VASP_eV": 5.21, "dft_eV": 5.16, "difference_as_percent_of_the_gap": -0.7}, "(−1/−3)": {"VASP_eV": 5.67, "dft_eV": 5.63, "difference_as_percent_of_the_gap": -0.5}}, "formation_energy_from_the_elements_in_mid_gap": {"VASP_eV": 6.92, "dft_eV": 6.8, "difference_as_percent": -1.7}, "search_by_charge": {"+5": "It found no state more than 0.05 eV lower.", "+3": "It found no state more than 0.05 eV lower.", "0": "It found no state more than 0.05 eV lower.", "−1": "It found no state more than 0.05 eV lower.", "−3": "It found no state more than 0.05 eV lower."}}, "g0w0": {"method": "Our DFT code ran G₀W₀ from r²SCAN, without spin–orbit coupling, on the host's own cell, with a k-mesh of 3×3×3, and on the defect's closed shells, with the supercell's 84 sites and one k-point. A closed shell's quasiparticle gives the level with the atoms held, and our own code corrects that for the cell's size, taking its charge as a point. VASP's energy of the relaxation that follows is added where an electron leaves, and subtracted where one arrives. A level that takes several electrons at once is the mean of its steps. These levels weren't converged in the cell's size or checked against measurements, and a d or f level can depend strongly on the functional from which G₀W₀ starts.", "host's_gap_eV": 8.76, "levels": {"(+5/+3)": {"r²SCAN's_level_as_percent_of_HSE06's_gap": 37, "G₀W₀'s_level_above_its_valence_band_eV": 3.33, "as_percent_of_its_gap": 38, "steps": [{"from_charge": 5, "to_charge": 4, "G₀W₀'s_level_with_the_atoms_held_eV": 6.75, "r²SCAN's_relaxation_energy_eV": 2.86, "doubt": "Relaxed from its copy nearest the initial structure, the final state lies 0.22 eV higher in this supercell, so the relaxation energy is unsure by at least that difference.", "change_in_a_larger_supercell_eV": 0.45}, {"from_charge": 3, "to_charge": 4, "G₀W₀'s_level_with_the_atoms_held_eV": 0.89, "r²SCAN's_relaxation_energy_eV": 1.51, "change_in_a_larger_supercell_eV": -0.08}]}, "(0/−1)": {"r²SCAN's_level_as_percent_of_HSE06's_gap": 73, "G₀W₀'s_level_above_its_valence_band_eV": 5.94, "as_percent_of_its_gap": 68, "steps": [{"from_charge": -1, "to_charge": 0, "G₀W₀'s_level_with_the_atoms_held_eV": 4.56, "r²SCAN's_relaxation_energy_eV": 1.26, "change_in_a_larger_supercell_eV": 0.12}]}}}}, "HSE06": {"method": {"name": "HSE06 supercell at one k-point, with the atoms relaxed from where r²SCAN left them after a search in PBEsol, and from the structures that were supplied afterwards, and corrected for its size, with r²SCAN's changes of energy in a larger supercell of 182 atoms", "program": "Our DFT code, after the semilocal runs in VASP 6.6.1, with our own scripts for the search, the relaxations and the size correction", "known_error": "As it's run here, against 9 measured levels of interstitials (all in Si or Ge), this method was 0.13 eV off on average, or 12% of the gap (28% at worst), where guessing mid-gap is 26% off. Any that it didn't find in the gap (2) count as at its edge. That missed our pass mark, since it lacked over a fifth of the levels. It gave no value for 1 more. The tests of the method as it's run here weren't blind: the calculation, and our rules for which values count, were refined after results on those cases had been seen, though nothing was fitted to them."}, "values": {"host_band_gap_eV": 7.18, "stable_charges": null, "transition_levels": [{"charges": "+5/+3", "above_valence_band_eV": 2.64, "below_conduction_band_eV": 4.54}, {"charges": "+3/0", "above_valence_band_eV": null, "below_conduction_band_eV": null}, {"charges": "0/-1", "above_valence_band_eV": 5.04, "below_conduction_band_eV": 2.14}, {"charges": "-1/-3", "above_valence_band_eV": 5.61, "below_conduction_band_eV": 1.58}]}}, "DD-RSH-CAM": {"method": {"name": "DD-RSH-CAM supercell at one k-point, with the atoms relaxed from where r²SCAN left them after a search in PBEsol, and from the structures that were supplied afterwards, and corrected for its size, with r²SCAN's changes of energy in a larger supercell of 182 atoms", "program": "Our DFT code, after the semilocal runs in VASP 6.6.1, with our own scripts for the search, the relaxations and the size correction", "known_error": "As it's run here, against 9 measured levels of interstitials (all in Si or Ge), this method was 0.23 eV off on average, or 20% of the gap (54% at worst), and mostly too high, where guessing mid-gap is 26% off. Any that it didn't find in the gap (2) count as at its edge. That missed our pass mark, since it lacked over a fifth of the levels. It gave no value for 1 more. The tests of the method as it's run here weren't blind: the calculation, and our rules for which values count, were refined after results on those cases had been seen, though nothing was fitted to them."}, "values": {"host_band_gap_eV": 9.23, "stable_charges": null, "transition_levels": [{"charges": "+5/+3", "above_valence_band_eV": 4.27, "below_conduction_band_eV": 4.96}, {"charges": "+3/0", "above_valence_band_eV": null, "below_conduction_band_eV": null}, {"charges": "0/-1", "above_valence_band_eV": 6.47, "below_conduction_band_eV": 2.76}, {"charges": "-1/-3", "above_valence_band_eV": 6.94, "below_conduction_band_eV": 2.29}]}}}, "formation_energy_from_the_elements_in_mid_gap": {"about": "The guest comes from its element at 0 K, and any atom that it replaces returns to its own, so no compound limits their chemical potentials. The Fermi level is in the middle of HSE06's gap, and each method has its own lowest charge there. The elements have r²SCAN's structures and magnetic orders in each method, but for weak moments and moves worth under 0.05 eV, and any change that r²SCAN found in a larger supercell is added in each. Unless it's noted otherwise, the r²SCAN and rev-vdW-DF2 values are VASP's, shifted by our DFT code's difference from it on single points in r²SCAN. The HSE06 value comes from the same code and supercells as its levels, with no dispersion forces. The rev-vdW-DF2 value comes from single points in VASP on r²SCAN's structures and spins, at each charge within 0.5 eV of the lowest in r²SCAN. HSE06's and rev-vdW-DF2's formation energies haven't been checked against measurements.", "r²SCAN": {"program": "VASP, shifted towards our DFT code", "charge": 3, "energy_eV": 6.8}, "HSE06": {"no_value": "It isn't settled in this method."}, "rev-vdW-DF2": {"program": "VASP, shifted towards our DFT code", "charge": 3, "energy_eV": 6.7}, "agreement": {"on_the_sign": "they agree", "spread_eV": 0.1, "spread_as_percent_of_the_mean_size": 1}}, "explaining_quantities": {"about": "These are for the first supercell, and the charges that came out stable, except those whose energy is only an estimate. Each functional relaxes from the last one's structure, and stops once it's predicted to gain under 8 meV more (16 in r²SCAN, after its first step), so distances may be a few hundredths of an Å off its own minimum, or still the last one's. One k-point can split bonds that should be equal, by as much as 6% for a soft centre in a narrow gap, and so a splitting of that size doesn't show a real distortion. A guest's move off its site may be false too. Orbitals are Kohn–Sham ones at the supercell's one k-point, which misses the band edges, and count from that functional's own valence-band top with no correction for the cell's charge, so they aren't transition levels. The nearest atoms needn't all be bonded.", "host_band_edges_on_r²SCAN's_structure_with_the_mean_potentials_aligned": {"r²SCAN": {"valence_band_top_eV": 0.0, "conduction_band_bottom_eV": 6.2}, "HSE06": {"valence_band_top_eV": -0.86, "conduction_band_bottom_eV": 6.32}}, "host_static_permittivity_in_r²SCAN_principal_values": [8.0, 8.0, 8.0], "r²SCAN": {"moments_and_shares": "within VASP's atomic spheres", "by_charge": {"+5": {"is_settled": false, "nearest_atoms_Å": {"O": [1.53, 1.56, 1.56, 1.56]}, "largest_move_of_a_host_atom_Å": 2.36, "the_cell's_moment_μB": 0, "highest_filled_orbital": {"eV": 0.01, "percent_on_the_guest": 0}, "lowest_empty_orbital": {"eV": 6.39, "percent_on_the_guest": 5}}, "+3": {"is_settled": false, "nearest_atoms_Å": {"O": [1.61, 1.66, 1.66], "Mg": [2.39]}, "largest_move_of_a_host_atom_Å": 1.84, "the_cell's_moment_μB": 0, "highest_filled_orbital": {"eV": 2.01, "percent_on_the_guest": 37}, "lowest_empty_orbital": {"eV": 6.83, "percent_on_the_guest": 5}}, "0": {"is_settled": false, "nearest_atoms_Å": {"O": [1.62, 2.46], "Al": [2.25], "Mg": [2.31]}, "largest_move_of_a_host_atom_Å": 1.09, "the_cell's_moment_μB": 1, "moment_on_the_guest_μB": 0.34, "highest_filled_orbital": {"eV": 3.04, "percent_on_the_guest": 43}, "lowest_empty_orbital": {"eV": 4.48, "percent_on_the_guest": 57}}, "-1": {"is_settled": false, "nearest_atoms_Å": {"O": [1.68, 2.5], "Mg": [2.27]}, "largest_move_of_a_host_atom_Å": 1.05, "the_cell's_moment_μB": 0, "highest_filled_orbital": {"eV": 3.69, "percent_on_the_guest": 53}, "lowest_empty_orbital": {"eV": 7.06, "percent_on_the_guest": 2}}}}, "HSE06": {"moments_and_shares": "Hirshfeld's and Voronoi's, in our DFT code", "by_charge": {"+5": {"is_settled": false, "nearest_atoms_Å": {"O": [1.54, 1.56, 1.56, 1.56]}, "largest_move_of_a_host_atom_Å": 2.35, "the_cell's_moment_μB": 0, "highest_filled_orbital": {"eV": -0.01, "percent_on_the_guest": 0}, "lowest_empty_orbital": {"eV": 7.41, "percent_on_the_guest": 4}}, "+3": {"is_settled": false, "nearest_atoms_Å": {"O": [1.61, 1.65, 1.65], "Mg": [2.39]}, "largest_move_of_a_host_atom_Å": 1.84, "the_cell's_moment_μB": 0, "highest_filled_orbital": {"eV": 2.25, "percent_on_the_guest": 39}, "lowest_empty_orbital": {"eV": 7.86, "percent_on_the_guest": 2}}, "0": {"is_settled": false, "nearest_atoms_Å": {"O": [1.62, 2.45], "Al": [2.25], "Mg": [2.3]}, "largest_move_of_a_host_atom_Å": 1.09, "the_cell's_moment_μB": 1, "moment_on_the_guest_μB": 0.57, "highest_filled_orbital": {"eV": 3.26, "percent_on_the_guest": 44}, "lowest_empty_orbital": {"eV": 5.5, "percent_on_the_guest": 55}}, "-1": {"is_settled": false, "nearest_atoms_Å": {"O": [1.68, 2.48], "Al": [2.2], "Mg": [2.26]}, "largest_move_of_a_host_atom_Å": 1.03, "the_cell's_moment_μB": 0, "highest_filled_orbital": {"eV": 4.0, "percent_on_the_guest": 53}, "lowest_empty_orbital": {"eV": 8.05, "percent_on_the_guest": 2}}, "-3": {"is_settled": false, "nearest_atoms_Å": {"Al": [2.21, 2.21, 2.3], "Mg": [2.28]}, "largest_move_of_a_host_atom_Å": 2.66, "the_cell's_moment_μB": 0, "highest_filled_orbital": {"eV": 3.07, "percent_on_the_guest": 48}, "lowest_empty_orbital": {"eV": 8.16, "percent_on_the_guest": 1}}}}, "DD-RSH-CAM": {"moments_and_shares": "Hirshfeld's and Voronoi's, in our DFT code", "by_charge": {"+5": {"is_settled": false, "nearest_atoms_Å": {"O": [1.53, 1.54, 1.55, 1.55]}, "largest_move_of_a_host_atom_Å": 2.33, "the_cell's_moment_μB": 0, "highest_filled_orbital": {"eV": -0.04, "percent_on_the_guest": 0}, "lowest_empty_orbital": {"eV": 9.6, "percent_on_the_guest": 2}}, "+3": {"is_settled": false, "nearest_atoms_Å": {"O": [1.59, 1.63, 1.63], "Mg": [2.38]}, "largest_move_of_a_host_atom_Å": 1.82, "the_cell's_moment_μB": 0, "highest_filled_orbital": {"eV": 2.75, "percent_on_the_guest": 42}, "lowest_empty_orbital": {"eV": 10.0, "percent_on_the_guest": 2}}, "0": {"is_settled": false, "nearest_atoms_Å": {"O": [1.59, 2.48], "Al": [2.25], "Mg": [2.31]}, "largest_move_of_a_host_atom_Å": 1.07, "the_cell's_moment_μB": 1, "moment_on_the_guest_μB": 0.58, "highest_filled_orbital": {"eV": 3.67, "percent_on_the_guest": 46}, "lowest_empty_orbital": {"eV": 7.79, "percent_on_the_guest": 55}}, "-1": {"is_settled": false, "nearest_atoms_Å": {"O": [1.67, 2.52], "Al": [2.2], "Mg": [2.25]}, "largest_move_of_a_host_atom_Å": 1.01, "the_cell's_moment_μB": 0, "highest_filled_orbital": {"eV": 4.53, "percent_on_the_guest": 55}, "lowest_empty_orbital": {"eV": 10.17, "percent_on_the_guest": 2}}, "-3": {"is_settled": false, "nearest_atoms_Å": {"Al": [2.21, 2.22, 2.3], "Mg": [2.28]}, "largest_move_of_a_host_atom_Å": 2.68, "the_cell's_moment_μB": 0, "highest_filled_orbital": {"eV": 3.57, "percent_on_the_guest": 51}, "lowest_empty_orbital": {"eV": 10.28, "percent_on_the_guest": 1}}}}}, "structure": {"host": {"relaxed_in": "r²SCAN", "relaxed_by": "our DFT code", "origin_choice": 2, "cell": {"a": 8.085}, "sites": [["Mg", "8a", 0.125, 0.125, 0.125], ["Al", "16d", 0.5, 0.5, 0.5], ["O", "32e", 0.2636, 0.2636, 0.2636]], "starting_structure": "a measured one from the Crystallography Open Database"}, "defect_in_r²SCAN": {"supercell_vectors_Å": [[-8.085, -4.042, 4.042], [-4.042, 4.042, 8.085], [-4.042, 8.085, -4.042]], "the_16_nearest_atoms_from_the_guest_by_charge_Å": {"+5, not settled": [["O", 0.88, -0.9, 0.87], ["O", -0.93, 0.94, 0.82], ["O", -0.94, -0.79, -0.97], ["O", 0.79, 0.95, -0.96], ["Mg", -1.29, 1.33, -1.68], ["Al", 0.93, -3.02, 0.84], ["O", -0.94, -0.82, 3.04], ["O", -0.95, -3.06, 0.77], ["O", 3.07, 0.98, 0.78], ["O", 0.84, 0.98, 3.05], ["O", 0.82, -3.06, -1.01], ["Al", 3.07, -0.9, 0.89], ["Al", 0.93, -0.91, 3.06], ["O", 3.07, -0.81, -0.99], ["Al", -1.03, 1.07, 3.02], ["O", -3.11, 0.98, -1.01]], "+3, not settled": [["O", -1.56, 0.29, 0.29], ["O", 0.35, 0.22, -1.61], ["O", 0.36, -1.61, 0.23], ["Mg", 1.45, 1.37, 1.32], ["O", 0.36, 0.22, 2.54], ["O", 0.3, 2.57, 0.19], ["Mg", 0.32, -1.8, -1.89], ["O", 2.68, 0.23, 0.21], ["Al", -1.58, 0.33, 2.46], ["Al", -1.6, 2.47, 0.3], ["Al", 0.43, -1.68, 2.44], ["Al", 0.45, 2.46, -1.66], ["Al", 2.58, -1.65, 0.33], ["Al", 2.59, 0.33, -1.68], ["O", -1.67, -1.88, -1.87], ["O", -1.44, -1.58, 2.45]], "0, not settled": [["O", 0.77, 1.01, -1.01], ["Al", -2.14, 0.5, -0.47], ["Mg", 1.65, -1.13, 1.15], ["O", -0.19, -1.73, 1.75], ["O", -2.26, -1.48, -0.34], ["O", -2.26, 0.35, 1.5], ["Al", 0.16, 2.68, -0.55], ["Al", 0.13, 0.61, -2.7], ["O", 2.23, -1.64, -0.67], ["O", 2.24, 0.68, 1.67], ["Mg", -0.92, -2.38, -1.44], ["Mg", -0.94, 1.47, 2.41], ["O", 0.18, -1.32, -2.69], ["O", 0.21, 2.68, 1.37], ["O", -1.78, 0.66, -2.39], ["Al", -2.13, -1.56, 1.57]], "-1, not settled": [["O", -0.84, -1.01, 1.05], ["Al", 2.09, -0.46, 0.46], ["Mg", -1.64, 1.1, -1.1], ["O", 0.15, 1.77, -1.76], ["Al", -0.2, -2.63, 0.52], ["Al", -0.18, -0.55, 2.68], ["O", 2.27, -0.29, -1.52], ["Mg", 0.81, 2.26, 1.36], ["O", 2.28, 1.54, 0.3], ["Mg", 0.83, -1.37, -2.27], ["O", -2.3, 1.67, 0.68], ["O", -2.32, -0.66, -1.69], ["O", 1.75, -0.64, 2.4], ["O", 1.75, -2.43, 0.61], ["Al", 2.1, 1.59, -1.58], ["O", -0.29, -2.73, -1.41]], "-3, not settled": [["Al", -0.58, 0.67, 2.01], ["Al", 2.2, 0.18, -0.1], ["Al", -0.02, 2.27, 0.1], ["Mg", -1.4, -1.13, -1.4], ["Mg", 0.88, -2.57, 0.85], ["O", -1.48, 2.08, 1.27], ["O", 2.28, -1.81, -0.28], ["O", 1.95, 2.21, 0.0], ["O", -0.33, -1.99, 2.19], ["O", 0.1, -1.93, -2.29], ["O", 2.19, 0.04, -2.07], ["O", 2.5, 0.4, 1.68], ["O", -2.29, -2.03, 0.02], ["O", 0.51, 2.16, 2.12], ["O", -0.3, 2.39, -1.97], ["O", -2.28, -0.09, 2.15]]}}}, "notes": {"on all the methods": ["Charges from +5 to −3 were calculated, in a supercell of 84 atoms whose images lie 9.9 Å apart. There, at one mean-value k-point, away from Γ, VASP relaxed 244 defect structures with PBEsol, and then, with r²SCAN, the best at each charge that the defect held. A relaxation stops, often at its first step in the second functional, once it is predicted to gain under 4 meV more in the first or 8 meV in the second (16 after its first step), and that gain is counted. One that runs out of steps may have up to 50 meV left. The size correction (after Kumagai and Oba) uses a static permittivity of 8.0. Of the structures in PBEsol, 168 began from random places, at charges of +5, +3, +2, +1, 0, −1 and −3, and nine of these came to no usable end. An earlier best structure at each such charge was also relaxed further in PBEsol, towards a tolerance of 0.2 meV. Where PBEsol left other forms near the best there, the lowest few were relaxed in r²SCAN too. Last, 19 in PBEsol began from the best structure of a nearby charge, which led to a lower state at a charge of +4. That stage, with its finds carried to nearby charges, lowered the first supercell's own state by 0.61 eV at +5, 0.07 eV at +4, 0.10 eV at +3, 0.08 eV at +1, 0.45 eV at −1 and 0.66 eV at −3. After all that, three more structures were supplied, since other runs of ours suggested a lower state or a further stable charge. At +4, +3 and −2 there were three that we had reached by relaxations, at this charge or others, from a starting structure with the guest in a host atom's place and that atom beside it. Each was relaxed in r²SCAN in the first supercell and, if it was sound there, in the larger one, which decides. That lowered r²SCAN's own state by 0.44 eV at +4, 0.31 eV at +3 and 0.69 eV at −2. Each form that we had reached so was also tried in PBEsol at any nearby charge where it seemed promising, and only the best were supplied.", "But for what was supplied, only its likeliest places and some random ones were calculated, so a lower one may have been missed.", "A guest that takes a host atom's site, and leaves that atom between the others, can count as this defect too, but the search often misses such forms. The values aren't compared with those of the two as separate defects, which may cost less.", "At a charge of −3 it has in effect taken one O's site in the first supercell, so the atom without a site is the host's.", "At a charge of +5 it has pushed one Mg so far that it may have taken that atom's site, and left that atom as the interstitial. The two may then cost less apart.", "At a charge of −3 the larger supercell changed the energy by far more than is usual, so the two cells may have relaxed to different structures, and the energies and levels there are less sure.", "Only the nearest neighbours are listed, so longer bonds may be left out.", "Every value leaves out spin–orbit coupling, which in r²SCAN hardly changes the host's gap.", "The host was relaxed with its symmetry kept. On a coarser k-mesh that both codes took, VASP's gap with the supercell's PAW files differs from our DFT code's in HSE06 by −0.018 eV (−0.3%), and in DD-RSH-CAM by −0.079 eV (−0.9%). The conduction-band bottom is set by our DFT code's gap, so depths below it from VASP's cells would change by as much against VASP's own.", "DD-RSH-CAM's share of exact exchange comes from the electronic permittivity in r²SCAN, and wasn't made self-consistent. Fitted to the screening in the random-phase approximation on r²SCAN's bands, its inverse range is 1.50 Å⁻¹.", "The search can still miss a lower structure. In 91 settled defects of a random sample, twelve further random starting structures at each charge that they held lowered the least energy at some Fermi level by over 0.1 eV in 11, in r²SCAN's first supercell. The median of those falls was 0.4 eV (17% of the gap), and the largest 1.9 eV. Counting unstable charges too, 27 of 424 states fell by over 0.1 eV. This record's search had one more round than was tested there, and how often that still misses a structure wasn't measured.", "At a charge of +4, +3, +1 and −1, the search's last stage replaced its earlier state, for a gain of under 0.5 eV. That earlier state could still be the lower in a larger supercell or a hybrid.", "To scale any error here, 0.1 eV is 1.4% of this crystal's gap in HSE06. The tests and other runs of ours that the methods' notes cite mostly used earlier builds of the programs."], "on r²SCAN": ["Aligned by the mean electrostatic potential, HSE06's valence-band top lies 0.86 eV below r²SCAN's, and its conduction-band bottom 0.11 eV above r²SCAN's, whose gap is 6.20 eV with the supercell's settings. Unless it is said below, a deep level stays put while those edges move, so its depth changes by that edge's shift.", "With r²SCAN, VASP also relaxed the states that are stable or nearly so in a larger supercell, of 182 atoms whose images lie 12.8 Å apart, and corrected them likewise. That changed their energies by −0.18 eV at +5, +0.26 eV at +4, +0.19 eV at +3, +0.07 eV at +2, +0.01 eV at +1, +0.03 eV at 0, +0.15 eV at −1, +0.07 eV at −2 and −1.38 eV at −3. The results include those changes, while the structures and the relaxation that follows a capture are the first cell's. Any other charge takes the change of the nearest one that was repeated. Counting from the valence-band top, the first cell alone gave (+5/+3) at 2.48 eV; (+3/0) at 4.05 eV; (0/−1) at 5.09 eV; (−1/−3) at 6.43 eV. Not all of that is settled. A still larger cell might move (+5/+3), (0/−1), (−1/−3) and the formation energy by up to as much again, either way.", "The level (+5/+3) takes more than one electron at once (negative U), and there the charge +4 lies 0.82 eV higher. The level (−1/−3) takes more than one electron at once (negative U), and there the charge −2 lies 0.90 eV higher.", "At a charge of −1, it has 1 O at 1.68 Å, and one O atom has moved 1.0 Å away from it. At a charge of 0, with one unpaired electron and 60% of the atoms' spin on one P, it has 1 O at 1.62 Å, and one Mg atom has moved 1.1 Å away from it. At a charge of +3, it has 3 O at 1.61 to 1.66 Å, and one Mg atom has moved 1.8 Å away from it. At a charge of +5, it has 4 O at 1.53 to 1.56 Å, and one Mg atom has moved 2.4 Å away from it.", "At a charge of +1 it or the atoms near it can rearrange, but the best such structure that was found misses being stable by 0.36 eV where it comes nearest: it has 1 O at 1.62 Å, and one Mg atom has moved 1.2 Å away from it.", "The following capture's numbers are only for information, and aren't settled, since the energy of one of its two charges isn't. At a charge of 0 the defect can capture a hole from the valence-band top, which frees 3.64 eV. The atoms then move, by 4.8 amu^½ Å in mass-weighted distance, and give 1.34 eV to phonons, so the emission peaks at 2.30 eV. Of that relaxation, 0.46 eV is the correction for the cell's size, mostly for the ions' polarisation beyond it. The motion and its forces are only those within the cell. Any error in HSE06's gap passes into these energies. So this capture's relaxation probably includes a step from one well to another, which one pair of parabolas doesn't describe, and no phonon energy, Huang–Rhys factor, barrier or width is given. This capture is at the level (+1/0), 3.64 eV above the valence-band top and 3.55 eV below the conduction-band bottom. That isn't among the levels above, since the state at a charge of +1 misses being stable by 0.36 eV where it comes nearest. In that state, it has 1 O at 1.62 Å, and one Mg atom has moved 1.2 Å away from it.", "At a charge of +5 at least one starting structure didn't settle, or moved atoms too far out for this cell, and is left out. At a charge of +5 the correction for the cell's size is 6.5 eV. It takes the charge as a point, and hasn't been tested here at so high a charge, so what rests on that state is less sure than usual.", "The closed shell at a charge of +1 came out unstable beside a stable open one, from whose structure it may not have been started. So a lower form or spin of it may have been missed, and its energy and levels aren't settled.", "These numbers aren't settled, and are only for information. The charges that came out stable are +5, +3, 0, −1 and −3. With the Fermi level at the valence-band top, the formation energy came out at 4.37 eV at a charge of +1. Counted from the valence-band top, the runs put the level (+3/0) at 3.99 eV.", "With the Fermi level less than 1.86 eV above the valence-band top its energy is below zero, so it would form until it had pushed the Fermi level back.", "The size correction reaches 6.5 eV in the first supercell, so the energy at a charge of +5, +4 and +3 is less sure. HSE06 often makes so wide a gap too narrow, by a few tenths of an eV or, in the widest, by over 2 eV, so levels may lie further from one edge or both than is given, and one just inside the true gap may be missed. The edges' error also passes into the formation energies of charged states, and of those with a shallow or localised carrier.", "The chemical potentials rest on energies at 0 K in r²SCAN, by our DFT code, of the elements, the host and any competing phases, each relaxed within its symmetry and searched for lower magnetic states in small cells. Those phases were picked from lists of known and predicted crystals by earlier calculations and learned potentials' estimates, so one may have been missed. Unmeasured cells that seem to be only the host with a little of the guest weren't counted."], "on HSE06": ["Our DFT code then relaxed the perfect cell and twelve of the defect's structures in HSE06, on the same lattice. The perfect cell's atoms hardly moved. That hardly changed the gap.", "The study in r²SCAN has these doubts. The closed shell at a charge of +1 came out unstable beside a stable open one, from whose structure it may not have been started. So a lower form or spin of it may have been missed, and its energy and levels aren't settled. The hybrid started only from what was supplied, and from that study's structures, so a level beside a charge of +1 isn't settled here either.", "At each structure's end our DFT code searched for a lower electronic state, with the net spin free. The atoms were held in that search, so it can miss a state that is lower only once they have moved. For the states that count it found none more than 0.03 eV lower.", "Last, this hybrid relaxed the defect straight from each supplied structure. At +4, +3 and −2 that gave the state that counts, whose gain on relaxing is from there.", "With r²SCAN, VASP also relaxed the states that are stable or nearly so in a larger supercell, of 182 atoms whose images lie 12.8 Å apart, and corrected them likewise. That changed their energies by −0.18 eV at +5, +0.26 eV at +4, +0.19 eV at +3, +0.07 eV at +2, +0.01 eV at +1, +0.03 eV at 0, +0.15 eV at −1, +0.07 eV at −2 and −1.38 eV at −3. HSE06 wasn't run in that cell, and its energies at those charges are given the same changes. A still larger cell might move a level by up to as much again, either way. Any other charge takes the change of the nearest one that was repeated.", "As the Fermi level rises through the gap, the defect's charge seems to go from +5 to +3, then 0, then −1, then −3. (+5/+3) lies 2.64 eV above the valence-band top and 4.54 eV below the conduction-band bottom. It takes more than one electron at once (negative U), and there the charge +4 lies 0.93 eV higher. (+3/0) isn't settled, and came out 4.01 eV above the valence-band top and 3.17 eV below the conduction-band bottom. It takes more than one electron at once (negative U), and there the charge +2 lies 0.44 eV higher and +1 lies 0.35 eV higher. (0/−1) lies 5.04 eV above the valence-band top and 2.14 eV below the conduction-band bottom. (−1/−3) lies 5.61 eV above the valence-band top and 1.58 eV below the conduction-band bottom. It takes more than one electron at once (negative U), and there the charge −2 lies 1.06 eV higher.", "Not all of that study's levels are settled.", "At a charge of −1, it has 1 O at 1.68 Å, and one O atom has moved 1.0 Å away from it. At a charge of 0, with one unpaired electron and 57% of the atoms' spin on one P, it has 1 O at 1.62 Å, and one Mg atom has moved 1.1 Å away from it. At a charge of +3, it has 3 O at 1.61 to 1.65 Å, and one Mg atom has moved 1.8 Å away from it. At a charge of +5, it has 4 O at 1.55 Å, and one Mg atom has moved 2.3 Å away from it.", "At a charge of +1 it can rearrange, but the best such structure that was found misses being stable by 0.35 eV where it comes nearest: it has 2 O at 1.61 to 1.95 Å, and one Mg atom has moved 1.2 Å away from it.", "The defect's own relaxation in HSE06 gained 0.02 eV at +5, 0.01 eV at +4, 0.01 eV at +3, 0.03 eV at +2, 0.02 eV at +1, 0.01 eV at 0, 0.01 eV at −1, 0.01 eV at −2 and 0.01 eV at −3.", "The following capture's numbers are only for information, and aren't settled, since one of its two states isn't counted as stable. At a charge of 0 the defect can capture a hole from the valence-band top, which frees 3.66 eV. The atoms then move, by 5.0 amu^½ Å in mass-weighted distance, and give 1.48 eV to phonons, so the emission peaks at 2.18 eV. Of that relaxation, 0.49 eV is the correction for the cell's size, mostly for the ions' polarisation beyond it. The motion and its forces are only those within the cell. Any error in HSE06's gap passes into these energies. So this capture's relaxation probably includes a step from one well to another, which one pair of parabolas doesn't describe, and no phonon energy, Huang–Rhys factor, barrier or width is given. This capture is at the level (+1/0), 3.66 eV above the valence-band top and 3.52 eV below the conduction-band bottom. That isn't among the levels above, since the state at a charge of +1 misses being stable by 0.35 eV where it comes nearest. In that state, it has 2 O at 1.61 to 1.95 Å, and one Mg atom has moved 1.2 Å away from it.", "At a charge of +5 at least one starting structure didn't settle, or moved atoms too far out for this cell, and is left out. At a charge of +5 the correction for the cell's size is 5.1 eV. It takes the charge as a point, and hasn't been tested here at so high a charge, so what rests on that state is less sure than usual.", "HSE06 often makes so wide a gap too narrow, by a few tenths of an eV or, in the widest, by over 2 eV, so levels may lie further from one edge or both than is given, and one just inside the true gap may be missed."], "on DD-RSH-CAM": ["Our DFT code then relaxed the perfect cell and twelve of the defect's structures in DD-RSH-CAM, on the same lattice. The perfect cell's atoms moved by up to 0.01 Å, which gained 0.05 eV, and the defect's structures were given the same moves beforehand. The valence-band top and the gap of 9.24 eV are DD-RSH-CAM's by our DFT code for the crystal's own cell, whose atoms were relaxed likewise, but on a k-mesh and with its symmetry kept. That narrowed the gap by 0.02 eV. DD-RSH-CAM's share of exact exchange falls from 100% at short range to 34% at long range, which is the inverse of the crystal's electronic permittivity, and is half way between at 0.3 Å.", "The study in r²SCAN has these doubts. The closed shell at a charge of +1 came out unstable beside a stable open one, from whose structure it may not have been started. So a lower form or spin of it may have been missed, and its energy and levels aren't settled. The hybrid started only from what was supplied, and from that study's structures, so a level beside a charge of +1 isn't settled here either.", "At each structure's end our DFT code searched for a lower electronic state, with the net spin free. The atoms were held in that search, so it can miss a state that is lower only once they have moved. For the states that count it found none more than 0.03 eV lower.", "Last, this hybrid relaxed the defect straight from each supplied structure. At +4, +3 and −2 that gave the state that counts, whose gain on relaxing is from there.", "With r²SCAN, VASP also relaxed the states that are stable or nearly so in a larger supercell, of 182 atoms whose images lie 12.8 Å apart, and corrected them likewise. That changed their energies by −0.18 eV at +5, +0.26 eV at +4, +0.19 eV at +3, +0.07 eV at +2, +0.01 eV at +1, +0.03 eV at 0, +0.15 eV at −1, +0.07 eV at −2 and −1.38 eV at −3. DD-RSH-CAM wasn't run in that cell, and its energies at those charges are given the same changes. A still larger cell might move a level by up to as much again, either way. Any other charge takes the change of the nearest one that was repeated.", "As the Fermi level rises through the gap, the defect's charge seems to go from +5 to +3, then 0, then −1, then −3. (+5/+3) lies 4.27 eV above the valence-band top and 4.96 eV below the conduction-band bottom. It takes more than one electron at once (negative U), and there the charge +4 lies 1.03 eV higher. (+3/0) isn't settled, and came out 5.44 eV above the valence-band top and 3.79 eV below the conduction-band bottom. It takes more than one electron at once (negative U), and there the charge +2 lies 0.45 eV higher and +1 lies 0.56 eV higher. (0/−1) lies 6.47 eV above the valence-band top and 2.76 eV below the conduction-band bottom. (−1/−3) lies 6.94 eV above the valence-band top and 2.29 eV below the conduction-band bottom. It takes more than one electron at once (negative U), and there the charge −2 lies 0.98 eV higher.", "That puts (+5/+3) 4.52 eV, (+3/0) 3.19 eV, (0/−1) 1.97 eV and (−1/−3) 1.51 eV below HSE06's conduction-band bottom. Not all of that study's levels are settled.", "At a charge of −1, it has 1 O at 1.67 Å, and one O atom has moved 1.0 Å away from it. At a charge of 0, with one unpaired electron and 58% of the atoms' spin on one P, it has 1 O at 1.59 Å, and one Mg atom has moved 1.1 Å away from it. At a charge of +3, it has 3 O at 1.59 to 1.63 Å, and one Mg atom has moved 1.8 Å away from it. At a charge of +5, it has 4 O at 1.54 Å, and one Mg atom has moved 2.3 Å away from it.", "At a charge of +1 it can rearrange, but the best such structure that was found misses being stable by 0.56 eV where it comes nearest: it has 2 O at 1.61 to 1.79 Å, and one Mg atom has moved 1.2 Å away from it.", "The defect's own relaxation in DD-RSH-CAM gained 0.09 eV at +5, 0.10 eV at +4, 0.09 eV at +3, 0.14 eV at +2, 0.12 eV at +1, 0.04 eV at 0, 0.04 eV at −1, 0.14 eV at −2 and 0.07 eV at −3.", "The following capture's numbers are only for information, and aren't settled, since one of its two states isn't counted as stable. At a charge of +2 the defect can capture a hole from the valence-band top, which frees 5.89 eV. The atoms then move, by 7.7 amu^½ Å in mass-weighted distance, and give 3.35 eV to phonons, so the emission peaks at 2.54 eV. Of that relaxation, 0.89 eV is the correction for the cell's size, mostly for the ions' polarisation beyond it. The motion and its forces are only those within the cell. Any error in DD-RSH-CAM's gap passes into these energies. So this capture's relaxation may include a step from one well to another, which one pair of parabolas doesn't describe, and no phonon energy, Huang–Rhys factor, barrier or width is given. The two charges' structures weren't found in matching places and orientations, and copies that are alike in the crystal can differ in energy in this supercell at its one k-point. So the final state was relaxed again from its copy nearest the initial structure, and ended 0.10 eV higher. The forces lead towards that copy, so the relaxation and distance above are to it. This capture is at the level (+3/+2), 5.89 eV above the valence-band top and 3.35 eV below the conduction-band bottom. That isn't among the levels above, since the state at a charge of +2 misses being stable by 0.45 eV where it comes nearest. In that state, with one unpaired electron and 52% of the atoms' spin on one P, it has 2 O at 1.57 to 1.65 Å, and one Mg atom has moved 1.4 Å away from it.", "At a charge of +5 at least one starting structure didn't settle, or moved atoms too far out for this cell, and is left out. At a charge of +5 the correction for the cell's size is 5.1 eV. It takes the charge as a point, and hasn't been tested here at so high a charge, so what rests on that state is less sure than usual.", "In our tests on oxides of Zn, Cd or main-group metals, DD-RSH-CAM's gap was usually wider than the measured one, in nine of them by 0.7 eV on average. So this gap may be too wide, and levels may lie nearer one edge or both than is given."]}, "run_times": ["HSE06 single point, with a search for lower states, in our DFT code, 2 runs (84 to 85 atoms): 163 to 293 s each on 8 vCPUs (AMD EPYC, Intel Xeon).", "HSE06 relaxation, with a search for lower states, in our DFT code, 11 runs (84 to 85 atoms): 75 to 850 s each on 8 vCPUs (AMD EPYC, Intel Xeon).", "HSE06 band edges of the host in our DFT code (14 atoms): 12 s on 16 vCPUs (AMD EPYC).", "HSE06 relaxation of the host's own cell in our DFT code (14 atoms): 20 s on 8 vCPUs (AMD EPYC).", "HSE06 band edges of the host in our DFT code (14 atoms): 80 s on 8 vCPUs (Intel Xeon).", "DD-RSH-CAM single point, with a search for lower states, in our DFT code (84 atoms): 335 s on 8 vCPUs (AMD EPYC).", "DD-RSH-CAM relaxation, with a search for lower states, in our DFT code, 10 runs (84 to 85 atoms): 305 to 1,728 s each on 8 vCPUs (AMD EPYC, Intel Xeon).", "DD-RSH-CAM band edges of the host in our DFT code (14 atoms): 18 s on 16 vCPUs (AMD EPYC).", "DD-RSH-CAM relaxation of the host's own cell in our DFT code (14 atoms): 108 s on 8 vCPUs (Intel Xeon).", "DD-RSH-CAM band edges of the host in our DFT code (14 atoms): 52 s on 8 vCPUs (AMD EPYC).", "HSE06 relaxation, with a search for lower states, in our DFT code, 3 runs (85 atoms): 15 to 23 s each on one H100.", "DD-RSH-CAM relaxation, with a search for lower states, in our DFT code, 4 runs (85 atoms): 24 to 45 s each on one H100.", "DD-RSH-CAM single point, with a search for lower states, in our DFT code (85 atoms): 12 s on one H100.", "HSE06 single point of a reference in our DFT code (4 atoms): 20 s on 8 vCPUs (AMD EPYC).", "r²SCAN single point, with a search for lower states, in our DFT code, 6 runs (84 to 85 atoms): 34 to 91 s each on 8 vCPUs (AMD EPYC, AMD EPYC 9755, Intel Xeon).", "r²SCAN single point of a reference in our DFT code (4 atoms): 3 s on 8 vCPUs (AMD EPYC).", "G₀W₀ of the host in our DFT code (14 atoms): 7 s on 16 vCPUs (AMD EPYC).", "G₀W₀ of a doped supercell in our DFT code, 3 runs (85 atoms): 40 to 249 s each on 16 vCPUs (AMD EPYC, AMD EPYC 9755)."]}